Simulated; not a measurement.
{"formula": "CuFeSe2", "space_group": "P-42m", "property": "surface energy and band edges", "of": {"face": "(1 1 1)", "terminations": ["CuFe2, with 3 Se at 0.77 Å beneath it as cut", "Cu, with Se at 0.72 Å beneath it as cut"]}, "method": {"name": "r²SCAN on a slab, with HSE06 for the band edges that are marked so", "program": "dft", "known_error": "We haven't tested such a face's values against measurement."}, "notes": ["The slab was started in the crystal's magnetic order, and no other was tried at the face.", "The surface stress is rough: in our test on one face of a metal, it went from 0.8 to 1.9 N/m with the mesh and the thickness.", "The moments are sizes, for each element's outermost atoms, however deep those lie. Each is within a sphere whose radius is about 0.4 of its atom's shortest bond, so a change in that bond at the face changes the value by that alone.", "The cut breaks 3.8 Cu–Se (2.43 to 2.46 Å) and 3.8 Fe–Se (2.40 Å) bonds per nm², besides 3.8 Cu–Fe (2.76 Å) and 1.9 Cu–Cu (2.73 Å) contacts, for the two new faces together.", "The slab's two sides differ, so its energy and stress are their means, and any pair of numbers is in the order of the terminations.", "The slab's atoms weren't shaken in DFT, so any distortion that orders the orbitals at the face may have been missed. In our tests with a U on six faces whose ions have a choice of orbitals, shaking lowered two surface energies, by 12 and 23%.", "The slab is bare and stoichiometric. A learned potential (PET-OMat) chose its cut and starting positions, from which r²SCAN relaxed it, with its middle held. A reconstruction may have been missed.", "The remaining notes are on the crystal's structure and ground state.", "A real form can lie above another if it is made at high pressure or temperature. DFT can also misrank two forms, as r²SCAN puts rutile above anatase, and hcp Co above bcc.", "r²SCAN's large moments can open a gap in a chalcogenide or pnictide of Fe, Co or Ni that is really a metal, as FeSe is, though a real gap may also be over twice as wide.", "r²SCAN can choose the wrong magnetic order, or give one to a crystal that really has none."], "caution": "Some of these results are doubtful; see the notes after them.", "values": {"mean_surface_energy_J_per_m2": 0.58, "ionisation_energy_eV": null, "electron_affinity_eV": null, "mean_tensile_surface_stress_averaged_over_directions_N_per_m": 0.1, "outer_atoms_move_out_from_slab_middle_A": [{"Fe": {"least": -1.67, "greatest": -1.19}, "Cu": -1.09}, {"Cu": -0.41}], "moment_within_spheres_of_topmost_atoms_μB": [{"Fe": 3.24}, {"Fe": 3.32}], "their_moment_within_spheres_in_the_crystal_μB": [{"Fe": 3.38}, {"Fe": 3.38}]}, "structure": {"cell": {"a": 5.53, "c": 5.45}, "sites": [["Cu", "1a", 0, 0, 0], ["Cu", "1c", 0, 0, 0.5], ["Fe", "2e", 0.5, 0, 0], ["Se", "4n", 0.2599, 0.2599, 0.2549]], "relaxed_in": "r²SCAN", "starting_structure": "a measured one from the Crystallography Open Database", "slab": {"atoms": 96, "thickness_A": 19.1, "surface_cell": {"a": 7.82, "b": 13.42, "gamma": 90.0}}}, "ground_state": {"method": "r²SCAN", "program": "dft", "energy_above_hull_meV_per_atom": 25, "magnetic_order": "antiferromagnetic"}, "notes_on_the_results": {"notes": ["Once relaxed, the slab seems to have an electric field inside, which tilts its levels from one face to the other. So its levels are unreliable, and aren't given as values.", "Relaxing forms new Cu–Fe bonds of 2.68 Å in place of severed ones.", "It moves Fe atoms by up to 1.7 Å, so the values are of a face that has rearranged, and may no longer end as it was cut.", "The slab has no gap. That may be because its faces have states of their own or charge passes between them, but also because its d or f electrons have filled other orbitals than in the crystal, so all its values are doubtful.", "The remaining notes are on the crystal's structure and ground state.", "The crystal's relaxation began in space group P-42c with 16 atoms in the primitive cell, and ended within 0.03 Å of the higher symmetry of space group P-42m.", "The crystal lies 25 meV per atom above another structure of this formula, one from our own calculations in space group P-42m too but with its atoms arranged differently."]}, "run_times": {"this_property": ["The learned potential PET-OMat, first guess at the structure, which DFT may not use (16 atoms): 11 s on 4 vCPUs (AMD EPYC).", "The learned potential PET-OMat, screening and relaxations of candidate slabs, 3 runs (at most 96 atoms): from 72 s (1 face) to 7.9 min (12 faces) on 16 vCPUs, summing to 11 min.", "r²SCAN single point, 15 runs (spin-polarised): from 35 s (48 atoms, 6 k-points, cell with vacuum) to 20 min (96 atoms, 35 k-points, cell with vacuum) on 16 vCPUs, summing to 70 min.", "r²SCAN relaxation in a fixed cell, 7 runs (spin-polarised, cell with vacuum): from 79 s (64 atoms, 4 k-points, 7 steps) to 27 min (96 atoms, 15 k-points, 6 steps) on 16 vCPUs, summing to 61 min.", "HSE06 single point with band energies (16 atoms, 32 k-points, bands at 2 k-points, spin-polarised): 2.5 min on 16 vCPUs (AMD EPYC).", "r²SCAN single point with band energies, 2 runs (16 atoms, bands at 1 k-point, spin-polarised): 19 s (32 k-points) and 33 s (64 k-points) on 4 vCPUs (Intel Xeon).", "r²SCAN single point with band energies, 2 runs (spin-polarised, cell with vacuum): 5.0 min (96 atoms, 9 k-points, bands at 10 k-points) and 6.0 min (80 atoms, 12 k-points, bands at 17 k-points) on 16 vCPUs (AMD EPYC).", "HSE06 single point, 2 runs (64 atoms, spin-polarised, cell with vacuum): 9.0 min (4 k-points) and 11 min (6 k-points) on 32 vCPUs (AMD EPYC).", "HSE06 single point (48 atoms, 6 k-points, spin-polarised, cell with vacuum): 9.4 min on 16 vCPUs (AMD EPYC).", "Together these used 55 vCPU-hours.", "These runs were for 3 cuts of its faces together."]}}